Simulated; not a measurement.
{"formula": "Nb2O5", "space_group": "I4/mmm", "property": "relaxed structure and formation energy", "method": {"name": "r²SCAN", "program": "dft", "known_error": "On oxides and halides in our tests, it missed measured formation enthalpies by 0.07 eV per atom and volumes by 1% on average. Its competing phases and elements may have used one too. Put on one zero, their energies agreed within 0.13 meV per atom in nine of ten, but about one magnetic run in fifty ended in another state."}, "notes": ["A learned potential took the relaxation's first steps, and DFT finished it. No distortion of lower symmetry was looked for, except any that an order of spins or orbitals brings, so the crystal may be unstable against one.", "The hull is built from a list of measured and predicted phases of these elements, in the same method. Most of those were relaxed by a learned potential and then loosely by DFT, which in a few left the potential's cell as it was.", "In our tests the cohesive energies of 22 transition metals missed by 0.4 eV per atom on average, and a compound carries its elements' errors in proportion.", "A label such as Nb1 counts that element's sites, in the structure's order.", "The formation energy is relative to bcc Nb and O₂ molecules.", "A real form can lie above another if it is made at high pressure or temperature. DFT can also misrank two forms, as r²SCAN puts rutile above anatase, and hcp Co above bcc.", "The gap in r²SCAN is typically 20 to 30% too narrow, by our tests."], "structure": {"cell": {"a": 20.457, "c": 3.802}, "sites": [["Nb", "8i", 0.1313, 0, 0], ["Nb", "8i", 0.4003, 0, 0], ["Nb", "16l", 0.1351, 0.2662, 0], ["O", "8h", 0.0698, 0.0698, 0], ["O", "8h", 0.2061, 0.2061, 0], ["O", "8j", 0.0665, 0.5, 0], ["O", "8j", 0.3554, 0.5, 0], ["O", "16l", 0.0693, 0.2099, 0], ["O", "16l", 0.0687, 0.3475, 0], ["O", "16l", 0.2104, 0.3513, 0]], "relaxed_in": "r²SCAN", "before_relaxation": {"source": "a calculated one from the Materials Project", "space_group": "I4/mmm", "cell": {"a": 20.627, "c": 3.841}, "sites": [["Nb", "8i", 0.1316, 0, 0], ["Nb", "8i", 0.4008, 0, 0], ["Nb", "16l", 0.1352, 0.2665, 0], ["O", "8h", 0.0698, 0.0698, 0], ["O", "8h", 0.2065, 0.2065, 0], ["O", "8j", 0.0661, 0.5, 0], ["O", "8j", 0.355, 0.5, 0], ["O", "16l", 0.0691, 0.2098, 0], ["O", "16l", 0.0689, 0.3477, 0], ["O", "16l", 0.21, 0.3514, 0]]}}, "values": {"formation_energy_eV_per_atom": -2.873, "energy_above_hull_meV_per_atom": 16, "cohesive_energy_eV_per_atom": 6.74, "band_gap_eV": 1.98, "gap_is_direct": false, "least_direct_gap_eV": 2.41, "density_g_per_cm3": 4.44, "volume_Å3_per_atom": 14.21, "magnetic_order": "none", "dimensions_of_bonding": 3, "is_polar": false, "nearest_neighbours_Å": {"Nb–O": 1.77}, "neighbours": {"Nb1": "6 O (2 at 1.90, 2 at 1.92 and 2 at 2.14 Å) [NbO₆ octahedron, uneven bonds, angles 83 to 97°]", "Nb2": "6 O (2 at 1.77, 2 at 2.02 and 2 at 2.45 Å, the nearest two 105° apart) [NbO₆ octahedron, uneven bonds, angles 67 to 105°]", "Nb3": "6 O at 1.77 to 2.33 Å [NbO₆ octahedron, uneven bonds, angles 74 to 105°]", "O1, O2 and O4": "2 Nb at 1.90 to 1.92 Å (164 to 173° apart)", "O3": "4 Nb (2 at 2.02 and 2 at 2.45 Å, the nearest two 141° apart)", "O5 and O6": "2 Nb (1 at 1.77 and 1 at 2.14 to 2.15 Å) (167 to 172° apart)", "O7": "3 Nb (2 at 1.98 and 1 at 2.33 Å, the nearest two 147° apart)"}, "shortest_distances_of_other_pairs_Å": {"Nb–Nb": 3.43}, "lowest_mixture_of_other_formulas": [{"formula": "Nb12O29", "space_group": "C2/m", "share_of_atoms": 0.976, "formation_energy_eV_per_atom": -2.881, "structure_is_from": "the Materials Project"}, {"formula": "O2", "space_group": "C2/m", "share_of_atoms": 0.024, "formation_energy_eV_per_atom": -0.028, "structure_is_from": "the Materials Project"}], "energy_above_that_mixture_meV_per_atom": -60}, "measured": ["Measured on Nb2O5 (phase not stated): band gap 3.4 eV (approximate).", "Measured on Nb2O5 (orthorhombic, Pbam): band gap 3.5 eV.", "Measured on Nb2O5 (phase not stated): band gap 3.49 eV (approximate).", "Measured on Nb2O5 (orthorhombic T-phase, Pbam): band gap 3.42 eV (powder, UV-vis spectroscopy).", "Measured on Nb2O5 (U3O8 type): band gap 3.3 eV.", "Measured on Nb2O5 (phase not stated): cohesive energy 6.79 eV per atom.", "Measured: density 4.4 g/cm³ (M, X-ray density).", "Measured on Nb2O5 (phase not stated): formation enthalpy -463.2 kcal/mol (298 K).", "Measured on Nb2O5 (phase not stated): formation enthalpy -1901 kJ/mol (298 K).", "Measured on Nb2O5 (phase not stated): formation enthalpy -1940 kJ/mol (298 K).", "Measured: volume 14.29 Å³/atom (diffraction)."], "notes_on_the_results": {"notes": ["Through its 6 O, Nb1 shares corners with 6 Nb (Nb–O–Nb 164 to 173°). Through its 6 O, Nb2 shares edges with 5 Nb, and corners with 4 Nb (Nb–O–Nb 141 to 167°). Through its 6 O, Nb3 shares edges with 2 Nb, and corners with 5 Nb (Nb–O–Nb 147 to 172°).", "The crystal lies 16 meV per atom above another structure of this formula, a measured one (COD 1528678) in space group C2/c. That structure has a formation energy of −2.889 eV per atom and 12.1 Å³ per atom, and is listed with 14 atoms in its primitive cell. On its own mesh of k-points, that structure's gap is 3.1 eV in r²SCAN.", "The relaxed crystal is itself among the listed phases, one from the Materials Project, and the Materials Project or the COD lists a sample in its space group.", "No moments survive from a start with parallel spins.", "The band gap is indirect, from the zone-boundary point k = (0.5, 0, 0.5) to Γ. The least direct gap lies at Γ. Here k is in the reciprocal axes of the conventional cell."]}, "run_times": {"relaxation_and_ground_state": ["The learned potential PET-MAD, first guess at the structure, which DFT may not use (56 atoms): 21 s on 4 vCPUs (AMD EPYC).", "r²SCAN single point, 2 runs (56 atoms): 19 s (12 k-points, spin-polarised) and 19 s (80 k-points) on 16 vCPUs (AMD EPYC).", "r²SCAN relaxation (56 atoms, 12 k-points, 6 steps): 13 s on 16 vCPUs (AMD EPYC).", "r²SCAN single point with band energies, 2 runs (56 atoms, 12 k-points): 12 s (bands at 9 k-points) and 19 s (bands at 22 k-points) on 16 vCPUs (AMD EPYC).", "Together these used 23 vCPU-minutes."]}}